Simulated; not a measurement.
{"formula": "C12H16CoN6O2S2", "space_group": "P-1", "property": "magnetic ground state among collinear orders", "method": {"name": "r²SCAN+rVV10", "program": "dft", "known_error": "On insulators without a U in our tests, it told rightly whether a magnet has a net moment or is an antiferromagnet in 124 of 135, missed measured ordered moments by 0.4 μB on average, and gave an order to 9 of 22 that really have none. Its competing phases and elements may have used any of our builds. Put on one zero, their energies agreed within 0.13 meV per atom in nine of ten, but about one magnetic run in fifty ended in another state."}, "notes": ["The moments are spins alone, and a site's is that within a sphere whose radius is about 0.4 of its atom's shortest bond.", "A label such as N2 counts that element's sites, in the structure's order.", "Without a U, the gap in r²SCAN+rVV10 of a compound with moments on an open d shell can be several times too narrow."], "caution": "Some of these results are doubtful; see the notes after them.", "structure": {"cell": {"a": 6.784, "b": 7.871, "c": 9.066, "alpha": 109.25, "beta": 111.58, "gamma": 98.94}, "sites": [["Co", "1a", 0, 0, 0], ["C", "2i", 0.1017, 0.309, 0.8837], ["C", "2i", 0.1167, 0.8031, 0.6885], ["C", "2i", 0.1918, 0.4889, 0.9004], ["C", "2i", 0.3128, 0.4071, 0.1769], ["C", "2i", 0.4089, 0.5869, 0.194], ["C", "2i", 0.4192, 0.2603, 0.6346], ["O", "2i", 0.3023, 0.9804, 0.1535], ["N", "2i", 0.0381, 0.8613, 0.783], ["N", "2i", 0.1597, 0.2698, 0.0236], ["N", "2i", 0.3431, 0.6269, 0.0541], ["H", "2i", -0.0206, 0.1964, 0.7589], ["H", "2i", 0.1398, 0.5222, 0.7877], ["H", "2i", 0.2868, 0.1821, 0.6507], ["H", "2i", 0.3407, 0.8643, 0.1074], ["H", "2i", 0.3579, 0.3741, 0.2896], ["H", "2i", 0.3453, 0.3176, 0.5409], ["H", "2i", 0.4426, 0.0816, 0.2404], ["H", "2i", 0.4937, 0.158, 0.5799], ["S", "2i", 0.2234, 0.7206, 0.5567]], "relaxed_in": "r²SCAN+rVV10", "starting_structure": "a measured one from the Crystallography Open Database"}, "values": {"magnetic_order": "ferromagnetic", "kind_of_order_is_decided_in_this_method": false, "net_moment_μB_per_formula_unit": 3.0, "magnetisation_T": 0.087, "site_moments_μB": {"Co": 2.59, "N2": 0.03}, "list_of_orders": [{"order": "spins opposed in none of the Co–Co pairs at 6.78 Å, none at 7.87 Å and all at 9.02 Å", "energy_meV_per_magnetic_atom": -0.1}, {"order": "spins opposed in none of the Co–Co pairs at 6.78 Å, all at 7.87 Å and all at 9.02 Å", "energy_meV_per_magnetic_atom": -0.1}, {"order": "spins opposed in all of the Co–Co pairs at 6.78 Å, none at 7.87 Å and none at 9.02 Å", "energy_meV_per_magnetic_atom": 0.0}, {"order": "spins opposed in none of the Co–Co pairs at 6.78 Å, all at 7.87 Å and none at 9.02 Å", "energy_meV_per_magnetic_atom": 0.0}, {"order": "parallel spins", "energy_meV_per_magnetic_atom": 0}]}, "ground_state": {"method": "r²SCAN+rVV10", "program": "dft", "energy_above_hull_meV_per_atom": 208}, "notes_on_the_results": {"notes": ["By their coarse meshes of k-points, the list's energies can be several meV off.", "The lowest orders that were compared lie within 1 meV per magnetic atom of each other, so in this method the crystal would order only below about 10 K, if at all, unless other pairs of spins couple more strongly.", "Its volume ends 7% smaller than in the measured structure from which it began. The calculation leaves out thermal and zero-point expansion.", "The magnetic order is undecided, since the lowest states are too close to rank with confidence. One of them has opposed spins and no net moment, and the values are for another.", "No state is clearly lower than this one, of those found from nine collinear starts. The list's distances and energies, per Co, are from rougher runs with fewer k-points, on the structure relaxed from parallel spins. With the full k-points, and relaxed only where that promised a gain, the best other state lies 0.1 meV per Co lower. That is so slight that parallel spins are shown by convention. In the rougher runs, an opposed order at 0.0 meV per Co has a gap in r²SCAN+rVV10 that is 0.05 eV wider than parallel spins'. The list leaves out further states, from 0.0 up.", "Other spin states of Co were relaxed from the one that is given, of a net 3 μB per Co, with any net moment held. They kept its symmetry, so another distortion could lower them. The state of 1 μB lies 45 meV per Co lower. So the state of 3 μB, to which every other result here belongs, isn't the lowest."]}}